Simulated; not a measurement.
{"formula": "Co3Mn3Sb2O16", "space_group": "P1", "property": "refractive index and optical absorption", "method": {"name": "r²SCAN+U by independent particles, moved to HSE06's gap, without excitons, local fields, phonons or spin–orbit coupling", "program": "dft", "known_error": "We have no test on magnets, and in our tests on 54 other crystals with direct gaps over 1.2 eV, it missed the refractive index measured below the gap by 3% on average."}, "notes": ["In a magnet one shift for all transitions is crude, and those within an ion's own shell, which colour many such crystals, are missing. If p, d or f levels of Sb form a band edge, spin–orbit coupling mixes them, which can brighten a weak or forbidden transition, though not one that parity forbids, and can shrink the spread between polarisations.", "The onsets share the error of HSE06's gap. In our tests on 44 magnetic insulators of 3d metals, HSE06 missed the measured gap, mostly an edge of absorption, by 0.7 eV on average, and was usually too wide.", "The remaining notes are on the crystal's structure and ground state.", "In our tests on oxides, the gap in r²SCAN with a U missed measured ones by 0.5 eV on average, and was about as often too wide as too narrow.", "r²SCAN+U can choose the wrong magnetic order, or give one to a crystal that really has none."], "values": {"refractive_index_at_long_wavelengths": 2.4, "electronic_permittivity": 5.74, "refractive_index_at_589_nm": 2.56, "refractive_index_at_589_nm_by_polarisation": {"at 10° from c": 2.43, "at 52° from a": 2.58, "at 21° from b": 2.67}, "birefringence_at_long_wavelengths": 0.188, "birefringence_at_589_nm": 0.241, "abbe_number": null, "onset_of_direct_absorption_at_1_per_μm_eV": 2.64, "onset_above_band_gap_eV": 0.06, "onset_of_direct_absorption_at_10_per_μm_eV": 3.33, "direct_absorption_at_589_nm_per_μm": 0, "efficiency_of_an_ideal_solar_cell_0.5_μm_thick_by_direct_absorption_percent": 9.4}, "structure": {"cell": {"a": 5.662, "b": 5.669, "c": 9.088, "alpha": 89.96, "beta": 89.72, "gamma": 60.03}, "sites": [["Co", "1a", 0, 0, 0], ["Co", "1a", -0.0006, 0.4942, 0.0007], ["Co", "1a", 0.1709, 0.6641, 0.5003], ["Mn", "1a", 0.496, 1, -0.0013], ["Mn", "1a", 0.6647, 0.6655, 0.4987], ["Mn", "1a", 0.6654, 0.1685, 0.4985], ["Sb", "1a", 0.157, 0.1718, 0.7234], ["Sb", "1a", 0.4906, 0.5062, 0.2206], ["O", "1a", 0.147, 0.6762, 0.1138], ["O", "1a", 0.1626, 0.1612, 0.103], ["O", "1a", 0.3139, 0.8628, 0.8781], ["O", "1a", 0.316, 0.3124, 0.8771], ["O", "1a", 0.3511, 0.3487, 0.3768], ["O", "1a", 0.3507, 0.8003, 0.3778], ["O", "1a", 0.502, 0.9978, 0.6118], ["O", "1a", 0.503, 0.4977, 0.6046], ["O", "1a", 0.6665, 0.6738, 0.1129], ["O", "1a", 0.6668, 0.1586, 0.1116], ["O", "1a", 0.7995, 0.35, 0.376], ["O", "1a", 0.8324, 0.8335, 0.3994], ["O", "1a", 0.8349, 0.8343, 0.9021], ["O", "1a", 0.862, 0.3124, 0.8812], ["O", "1a", 0.9893, 0.5126, 0.6142], ["O", "1a", 0.991, 0.9972, 0.6131]], "relaxed_in": "r²SCAN+U (U = 2.3 eV on Co and 1.7 eV on Mn)", "starting_structure": "a calculated one from the Materials Project"}, "ground_state": {"method": "r²SCAN+U", "program": "dft", "energy_above_hull_meV_per_atom": 85, "magnetic_order": "antiferromagnetic"}, "notes_on_the_results": {"notes": ["Every transition is moved up by 1.14 eV, which makes the least direct gap 2.64 eV, as in HSE06. The band gap in HSE06 is 2.58 eV, and without phonons nothing is absorbed between the two.", "The transition across r²SCAN+U's least direct gap is weak: its Kane energy 2|p|²/m is 0.01 eV, as a mean over polarisations. The first transition at that point whose mean Kane energy is 1 eV or more lies 2.38 eV higher.", "Some polarisation reaches 1 per μm at 2.64 eV, and at 2.78 eV all of them do, a spread of 0.14 eV. The first polarisation lies at 18° from c and the last at 51° from a, 74° apart.", "Up to 10 eV, the mean ε₂, smoothed by 0.1 eV, has a peak of 7.4 at 5.8 eV.", "The mean index rises by 0.1973 from 656 to 486 nm, for an Abbe number of 7.9, which doesn't count, since the crystal absorbs at or near those wavelengths.", "Sunlight (AM1.5G) offers 5.2 mA/cm² above the band gap of 2.58 eV, of which a film 500 nm thick on a mirror, with no reflection at its front, absorbs 4.5 by direct transitions. With only the radiative loss of a perfect absorber with that gap, a film's efficiency would be 9.4%.", "The remaining notes are on the crystal's structure and ground state.", "The crystal's structure is within 0.1 Å of space group Cm."]}, "run_times": {"this_property": ["HSE06 single point with band energies (48 atoms, 18 k-points, bands at 8 k-points, spin-polarised): 3.9 min on 32 vCPUs (AMD EPYC).", "r²SCAN+U single point with independent-particle optics (48 atoms, 84 k-points, 402 bands, k·p interpolation between the k-points, spin-polarised): 9.5 min on 16 vCPUs (AMD EPYC).", "r²SCAN+U single point with independent-particle optics (48 atoms, 84 k-points, 1 k-point for the optics, 123 empty bands, spin-polarised): 31 min on 16 vCPUs (AMD EPYC).", "Together these used 13 vCPU-hours."]}}